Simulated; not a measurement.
{"formula": "Ca3SeS2", "space_group": "P-3m1", "property": "spin–orbit splittings at the band edges", "method": {"name": "r²SCAN with spin–orbit coupling", "program": "dft", "known_error": "In our tests on 11 semiconductors with no atom heavier than tellurium, r²SCAN's split-off energies were typically 5% under the measured ones (in Carrier and Wei, arXiv:cond-mat/0403409), while its gaps are usually too narrow, and its spin splittings have had only one test against measurement (Sakano et al., arXiv:1205.3005)."}, "notes": ["The bands, and so the gap, were made self-consistent with spin–orbit coupling, with no atom moved.", "The crystal has an inversion, which with time reversal keeps every level twofold, so no band's spins are split.", "The remaining notes are on the crystal's structure and ground state.", "The gap in r²SCAN is typically 20 to 30% too narrow, by our tests."], "structure": {"cell": {"a": 4.083, "c": 10.008}, "sites": [["Ca", "1a", 0, 0, 0], ["Ca", "2d", "1/3", "2/3", 0.3255], ["Se", "1b", 0, 0, 0.5], ["S", "2d", "1/3", "2/3", 0.8372]], "relaxed_in": "r²SCAN", "starting_structure": "a calculated one from the Open Quantum Materials Database"}, "values": {"r²SCAN_gap_without_the_coupling_eV": 2.56, "r²SCAN_gap_with_the_coupling_eV": 2.47, "valence_top_at": "Γ", "conduction_bottom_at": "M", "valence_split_off_energy_eV": 0.25, "valence_spin_splitting_meV": 0, "valence_spin_splitting_coefficient_α_eV_Å": 0, "conduction_spin_splitting_meV": 0, "conduction_spin_splitting_coefficient_α_eV_Å": 0}, "ground_state": {"method": "r²SCAN", "program": "dft", "energy_above_hull_meV_per_atom": 7, "magnetic_order": "none"}, "notes_on_the_results": {"notes": ["Without the coupling, the valence edge at Γ has three levels within 145 meV. With it, the second pair of levels there lies 107 meV lower than the first, and the third 329 meV lower. That fits one threefold level which the crystal field has split, with a split-off energy of 246 meV, though the levels' orbitals weren't examined.", "Without the coupling, the conduction edge isn't a threefold level that lies clear of the other bands, so it gets no split-off energy."]}, "run_times": {"this_property": ["r²SCAN+SOC single point with band energies (6 atoms, 72 k-points, with a search for the band edges over many further k-points): 8 s on 16 vCPUs (AMD EPYC)."]}}